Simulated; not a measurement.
{"formula": "SrMgAu11", "space_group": "C2/m", "property": "relaxed structure and formation energy", "method": {"name": "r²SCAN", "program": "dft", "known_error": "On alloys and other crystals with few anions or none in our tests, it missed measured formation enthalpies by 0.05 eV per atom and volumes by 1.5% on average. Its competing phases and elements may have used any of our builds. Put on one zero, their energies agreed within 0.13 meV per atom in nine of ten, but about one magnetic run in fifty ended in another state."}, "notes": ["A learned potential took the relaxation's first steps, and DFT finished it. No distortion of lower symmetry was looked for, except any that an order of spins or orbitals brings, so the crystal may be unstable against one.", "The values with spin–orbit coupling rest on a further run, with no atom moved. All the others leave it out.", "The hull is built from a list of measured and predicted phases of these elements, in the same method. Most of those were relaxed by a learned potential and then loosely by DFT, which in a few left the potential's cell as it was.", "In our tests the cohesive energies of 22 transition metals missed by 0.4 eV per atom on average, and a compound carries its elements' errors in proportion.", "The states at the Fermi level are averaged over about 0.1 eV.", "A label such as Au1 counts that element's sites, in the structure's order.", "The formation energy is relative to fcc Sr (ferromagnetic in r²SCAN, unlike the real metal; the moments lower that metal by about 8 meV per Sr atom), hcp Mg and fcc Au.", "Our list of phases has no other structure of this formula, so none was compared."], "structure": {"cell": {"a": 5.595, "b": 13.181, "c": 7.357, "beta": 112.51}, "sites": [["Sr", "2a", 0, 0, 0], ["Mg", "2c", 0, 0, 0.5], ["Au", "2d", 0, 0.5, 0.5], ["Au", "4e", 0.25, 0.25, 0], ["Au", "8j", 0.1181, 0.3921, 0.2218], ["Au", "8j", 0.1644, 0.1721, 0.3503]], "relaxed_in": "r²SCAN", "before_relaxation": {"source": "a calculated one from the Alexandria database", "space_group": "C2/m", "cell": {"a": 5.644, "b": 13.286, "c": 7.442, "beta": 112.2}, "sites": [["Sr", "2a", 0, 0, 0], ["Mg", "2c", 0, 0, 0.5], ["Au", "2d", 0, 0.5, 0.5], ["Au", "4e", 0.25, 0.25, 0], ["Au", "8j", 0.1179, 0.392, 0.2223], ["Au", "8j", 0.1637, 0.1727, 0.3508]]}}, "values": {"formation_energy_eV_per_atom": -0.318, "energy_above_hull_meV_per_atom": 34, "cohesive_energy_eV_per_atom": 3.48, "band_gap_eV": 0.0, "states_at_fermi_level_per_eV_per_atom": 0.24, "unenhanced_sommerfeld_coefficient_mJ_per_K2_per_mol_of_atoms": 0.56, "density_g_per_cm3": 15.1, "volume_Å3_per_atom": 19.28, "magnetic_order": "none", "formation_energy_with_spin_orbit_eV_per_atom": -0.315, "band_gap_with_spin_orbit_eV": 0.0, "states_at_fermi_level_with_spin_orbit_per_eV_per_atom": 0.25, "dimensions_of_bonding": 3, "is_polar": false, "nearest_neighbours_Å": {"Mg–Au": 2.73, "Au–Au": 2.76, "Sr–Au": 3.29}, "neighbours": {"Sr": "18 Au at 3.29 to 3.67 Å and 2 Mg at 3.68 Å", "Mg": "10 Au (4 at 2.73, 2 at 2.80 and 4 at 2.82 Å) and 2 Sr at 3.68 Å [icosahedron]", "Au1": "8 Au (4 at 2.77 and 4 at 2.88 Å), 2 Mg at 2.80 Å and 2 Sr at 3.67 Å [icosahedron]", "Au2": "10 Au at 2.76 to 2.98 Å and 2 Sr at 3.58 Å [icosahedron]", "Au3": "1 Mg at 2.73 Å, 9 Au at 2.76 to 3.14 Å and 2 Sr at 3.45 and 3.51 Å [distorted icosahedron]", "Au4": "1 Mg at 2.82 Å, 12 Au at 2.88 to 3.55 Å and 1 Sr at 3.29 Å"}, "lowest_mixture_of_other_formulas": [{"formula": "SrAu5", "space_group": "P6/mmm", "share_of_atoms": 0.462, "formation_energy_eV_per_atom": -0.482, "structure_is_from": "the Materials Project"}, {"formula": "Mg2Au9", "space_group": "C2/m", "share_of_atoms": 0.308, "formation_energy_eV_per_atom": -0.304, "structure_is_by_analogy": true}, {"formula": "MgAu10", "space_group": "C2/m", "share_of_atoms": 0.231, "formation_energy_eV_per_atom": -0.155, "structure_is_by_analogy": true}], "energy_above_that_mixture_meV_per_atom": 34}, "notes_on_the_results": {"notes": ["No lower state came from starting with parallel spins."]}, "run_times": {"relaxation_and_ground_state": ["The learned potential PET-MAD, first guess at the structure, which DFT may not use (13 atoms): 11 s on 4 vCPUs (AMD EPYC).", "r²SCAN single point, 2 runs (13 atoms): 18 s (160 k-points, light settings) and 41 s (45 k-points, spin-polarised) on 4 vCPUs.", "r²SCAN single point, 3 runs (13 atoms): from 8 s (160 k-points, spin-polarised, light settings) to 17 s (420 k-points) on 16 vCPUs (AMD EPYC), summing to 35 s.", "r²SCAN relaxation, 2 runs (13 atoms, 6 steps): 14 s (160 k-points) and 75 s (420 k-points) on 16 vCPUs.", "r²SCAN single point with band energies (13 atoms, 240 k-points, bands at 294 k-points): 51 s on 16 vCPUs (Intel Xeon).", "r²SCAN single point with density of states (13 atoms, 80 k-points, 640-point k-mesh for the density of states): 16 s on 16 vCPUs (AMD EPYC).", "r²SCAN+SOC single point with density of states (13 atoms, 80 k-points, 640-point k-mesh for the density of states): 52 s on 16 vCPUs (AMD EPYC).", "Together these used 69 vCPU-minutes."]}}